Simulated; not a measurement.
{"formula": "Sr3Ru2O7", "space_group": "Ccce", "property": "magnetic ground state among collinear orders", "method": {"name": "r²SCAN", "program": "dft", "known_error": "On oxides and halides that come out as metals without a U in our tests, it told rightly whether a magnet has a net moment or is an antiferromagnet in 25 of 44, and gave moments to 32 of 38 that have no magnetic order."}, "notes": ["The moments are spins alone, and a site's is that within a sphere whose radius is about 0.4 of its atom's shortest bond. That holds only a third to three quarters of a 4d or 5d ion's spin.", "A label such as O1 counts that element's sites, in the structure's order.", "Without a U, r²SCAN can turn an insulating oxide or halide with moments into a metal.", "r²SCAN can give a metal moments that are too large, or that the real one lacks, and can choose the wrong order."], "caution": "Some of these results are doubtful; see the notes after them.", "values": {"magnetic_order": "ferromagnetic", "kind_of_order_is_decided_in_this_method": false, "net_moment_μB_per_formula_unit": 4.0, "magnetisation_T": 0.3, "site_moments_μB": {"Ru": 1.12, "O1": 0.23, "O2": 0.06, "O3": 0.16}, "spin_polarisation_at_fermi_level_percent": -100, "whole_band_gap_of_the_insulating_spin_eV": 0.93, "list_of_orders": [{"order": "parallel spins", "energy_meV_per_magnetic_atom": 0}, {"order": "spins opposed in none of the Ru–Ru pairs at 3.91 Å, none at 3.99 Å and all at 6.88 Å", "energy_meV_per_magnetic_atom": 2.3}, {"order": "spins opposed in half of the Ru–Ru pairs at 3.91 Å, none at 3.99 Å and 1/4 at 6.88 Å", "energy_meV_per_magnetic_atom": 48}, {"order": "spins opposed in half of the Ru–Ru pairs at 3.91 Å, none at 3.99 Å and 3/4 at 6.88 Å", "energy_meV_per_magnetic_atom": 48}, {"order": "spins opposed in all of the Ru–Ru pairs at 3.91 Å, all at 3.99 Å and half at 6.88 Å", "energy_meV_per_magnetic_atom": 173}]}, "structure": {"origin_choice": 2, "cell": {"a": 5.531, "b": 20.583, "c": 5.531}, "sites": [["Sr", "4a", 0, 0.25, 0.25], ["Sr", "8f", 0, 0.0644, 0.25], ["Ru", "8f", 0, 0.6531, 0.25], ["O", "4b", 0, 0.25, 0.75], ["O", "8f", 0, 0.5555, 0.25], ["O", "16i", 0.2142, 0.154, 0.036]], "relaxed_in": "r²SCAN", "starting_structure": "a calculated one from the Materials Project"}, "measured": ["Measurements find no magnetic order (quoted by Mercure, arXiv:1001.3980, 2010)."], "ground_state": {"method": "r²SCAN", "program": "dft", "energy_above_hull_meV_per_atom": 0}, "notes_on_the_results": {"notes": ["By their coarse meshes of k-points, the list's energies can be several meV off.", "The polarisation is averaged over about 0.1 eV, and is negative since it favours the minority spin.", "The magnetic order is undecided, since the lowest states are too close to rank with confidence. One of them has opposed spins and no net moment, and the values are for another. The pairs that O bridges at over 140° are Ru–O–Ru at 3.91 Å (164°) and 3.99 Å (180°).", "This is the lowest state found from 17 collinear starts. The list's distances and energies, per Ru, are from rougher runs with fewer k-points, on the structure relaxed from parallel spins. With the full k-points, and relaxed only where that promised a gain, the best other state lies 1.4 meV per Ru higher. The list leaves out further states, from +71 up.", "It is a half-metal, with its gap in the majority spin.", "The ground state leaves out spin–orbit coupling, which is strong on Ru, and can change or remove the moments, and with them the order and any gap."]}}